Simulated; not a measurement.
{"formula": "In2Ga2Sn", "space_group": "P4/mbm", "property": "electric field gradients and quadrupole couplings", "method": {"name": "r²SCAN", "program": "dft", "known_error": "In our tests on 74 crystals, 83 quadrupole couplings of various elements lay typically 10% from the measured ones, and within 25% four times in five, though small ones can be far off."}, "notes": ["The gradients are for atoms at rest. Vzz is the tensor's principal value of largest size. A coupling is the size of eQVzz/h, for the isotope's tabulated quadrupole moment Q (Stone, IAEA, INDC(NDS)-0833, 2021).", "Spin–orbit coupling is left out, which can move the gradients at and beside In and Sn. In our tests it moved some heavy elements' by next to nothing, and Bi's in Bi₂Se₃ by over half.", "The remaining notes are on the crystal's structure and ground state.", "r²SCAN puts grey tin, the reference for Sn, about 0.1 eV per atom too far below white tin, the metal (against the real difference in Mehl et al., arXiv:2010.07168). So a metal's formation energy can be about 0.1 eV too high for each Sn atom, as our fit to measured intermetallics also finds, with a wide scatter. That changes its energy above the hull only where elemental Sn is a competing phase."], "caution": "Some of these results are doubtful; see the notes after them.", "structure": {"cell": {"a": 7.465, "c": 4.253}, "sites": [["In", "4g", 0.183, 0.683, 0], ["Ga", "4h", 0.3771, 0.8771, 0.5], ["Sn", "2b", 0, 0, 0.5]], "relaxed_in": "r²SCAN", "starting_structure": "a calculated one from the Alexandria database"}, "values": {"sites": {"In": {"Vzz_1e21_V_per_m2": 5.68, "asymmetry": 0.4, "isotope": "115In", "quadrupole_coupling_size_MHz": 106, "highest_NQR_line_MHz": 17.4}, "Ga": {"Vzz_1e21_V_per_m2": -3.33, "asymmetry": 0.27, "Vzz_axis": "at right angles to c (towards a neighbouring Ga)", "isotope": "69Ga", "quadrupole_coupling_size_MHz": 13.8, "highest_NQR_line_MHz": 6.97}, "Sn": {"Vzz_1e21_V_per_m2": 3.39, "asymmetry": 0.0}}}, "ground_state": {"method": "r²SCAN", "program": "dft", "energy_above_hull_meV_per_atom": 109, "magnetic_order": "none"}, "notes_on_the_results": {"notes": ["By Löwdin's projections, Ga's p orbital along the axis of Vzz holds 0.70 electrons, and the two across it 0.65 each on average. These counts move charge from anions to cations, so they compare only between sites with like neighbours, and to about 0.03 electron. In our tests an imbalance of under 0.2 electron followed the gradient poorly.", "At In and Sn, a coarser mesh of k-points may change the gradient by up to a quarter, or by 0.04 × 10²¹ V/m² where it is small."]}, "run_times": {"this_property": ["r²SCAN single point with electric field gradients, 2 runs (10 atoms): 11 s (784 k-points) and 16 s (1,664 k-points) on 16 vCPUs (Intel Xeon).", "r²SCAN single point (10 atoms, 384 k-points): 34 s on 4 vCPUs (Intel Xeon).", "Together these used 9.5 vCPU-minutes."]}}